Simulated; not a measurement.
{"formula": "CaPdGa2", "space_group": "Cmcm", "property": "Bader charges", "method": {"name": "r²SCAN, with Bader's analysis of the density", "program": "our DFT code", "known_error": "In our tests on over 100 crystals, our DFT code's and VASP's mean charges of an element differed by 0.01 e in the median, and by about 0.3 e at most, in perchlorates, where our DFT code's match a calculation with all the electrons."}, "notes": ["A Bader charge is not an oxidation state: in a salt it's usually smaller, and in an alloy it also counts how the atoms share the space.", "Our own script averages the atoms' charges, and gives any maximum of the density on a bond between two like atoms of a non-metal or metalloid to those atoms.", "Electrons between the atoms, as in an electride, count as an atom's unless the density has a maximum there."], "structure": {"cell": {"a": 4.334, "b": 10.08, "c": 6.943}, "sites": [["Ca", "4c", 0, 0.0736, 0.25], ["Pd", "4c", 0, 0.7898, 0.25], ["Ga", "8f", 0, 0.3588, 0.0574]], "relaxed_in": "r²SCAN", "starting_structure": "a calculated one from the Alexandria database"}, "values": {"mean_charges_e": {"Ca": 1.37, "Pd": -1.11, "Ga": -0.13}, "mean_basin_volumes_Å3": {"Ca": 13.5, "Pd": 22.7, "Ga": 19.8}}, "ground_state": {"method": "r²SCAN", "program": "our DFT code", "energy_above_hull_meV_per_atom": 6, "magnetic_order": "none"}, "run_times": {"this_property": ["Our DFT code, r²SCAN single point with Bader charges (8 atoms, 576 k-points): 26 s on 4 vCPUs (AMD EPYC)."]}}